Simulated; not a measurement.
{"formula": "LaS", "space_group": "Fm-3m", "property": "electron–phonon coupling and superconductivity", "method": {"name": "Harmonic phonons and their coupling to the electrons by linear response in r²SCAN, without spin–orbit coupling, and then the isotropic Eliashberg equations, with an assumed μ* of 0.13, the conventional value (arXiv:cond-mat/9604124), which we take at the phonons' root mean square energy", "program": "dft", "known_error": "In our tests on 39 superconductors it gave 0.3 to 5.5 times the measured transition temperature, and typically 1.3 times, on 20 its λ was typically 1.5 times the value inferred from experiment, and a few metals that hardly superconduct, or don't, got transitions of up to 12 K."}, "notes": ["The mesh of phonons stands for a supercell 17 Å wide. The electrons' smearing of 0.4 eV, with which the phonons were calculated, can hide a weak charge-density wave. For the sums over the Fermi surface, the phonons and their coupling were interpolated onto a much denser mesh.", "Our own script gets the gap at 0 K, which is Δ and not 2Δ, from the isotropic transition by Mitrović's fit, the coherence length from that gap, and the penetration depth from λ and the plasma energy, as means over directions for a crystal without defects."], "caution": "Some of these results are doubtful; see the notes after them.", "structure": {"cell": {"a": 5.866}, "sites": [["La", "4a", 0, 0, 0], ["S", "4b", 0.5, 0.5, 0.5]], "relaxed_in": "r²SCAN+rVV10", "starting_structure": "a measured one from the Crystallography Open Database"}, "values": {"electron_phonon_coupling_lambda": 0.41, "lambda_by_the_element_that_moves": {"La": 0.31, "S": 0.1}, "three_lowest_branches_share_of_lambda_percent": 78, "most_strongly_coupled_share_of_the_zone_that_gives_half_of_lambda_percent": 42, "superconducting_temperature_K": 0.34, "superconducting_temperature_at_other_mu_star_K": {"0.10": 0.75, "0.16": 0.12}, "superconducting_temperature_anisotropic_K": 0.38, "superconducting_temperature_by_mcmillans_formula_K": 0.38, "superconducting_temperature_by_allen_and_dynes_formula_K": 0.39, "superconducting_gap_meV": 0.051, "london_penetration_depth_nm": 40, "coherence_length_nm": 2100, "sommerfeld_coefficient_with_phonon_enhancement_mJ_per_K2_per_mol_of_formula_units": 4.1, "states_of_both_spins_at_fermi_level_per_eV_per_atom": 0.61, "plasma_energy_eV": 5.8, "root_mean_square_fermi_speed_1e6_m_per_s": 0.74, "coupling_weighted_logarithmic_mean_phonon_energy_meV": 14, "coupling_weighted_root_mean_square_phonon_energy_meV": 18, "lambda_times_mean_square_phonon_energy_meV2": 130, "phonon_energy_below_which_half_of_lambda_lies_meV": 12, "highest_phonon_energy_meV": 32}, "measured": ["The measured resistivity is 25 μΩ cm, at an unstated temperature (quoted by Cahay et al., arXiv:1107.2547, 2011).", "The measured superconducting critical temperature is 0.8 K (quoted by Vaitheeswaran et al., Solid State Communications, 2002).", "A measured resistivity includes scattering by defects, and in a magnet by spins.", "Measured: Sommerfeld coefficient 1.64 mJ/(K²·mol of atoms).", "Measured: superconducting temperature 0.87 K (NaCl type)."], "ground_state": {"method": "r²SCAN+rVV10", "program": "dft", "energy_above_hull_meV_per_atom": 0, "magnetic_order": "none"}, "notes_on_the_results": {"notes": ["The values aren't for the structure given, but for the one to which it relaxes again in r²SCAN without dispersion forces, where its volume is 1.1% larger.", "The density of states is averaged over much less than 0.1 eV, and a mean over that range differs from it.", "The anisotropic transition temperature is from equations that let the gap vary over the Fermi surface, and follow the density of states away from the Fermi level. At a quarter of that temperature, the middle 90% of the states at the Fermi level have gaps of 0.040 to 0.068 meV, a spread of 50% of their mean. With a transition under 1 K, that spread is unsure, and isn't among the values.", "With an eighth of the points on the mesh for the Fermi surface, λ comes out 4% lower, and the transition within 0.1 K. The density of states on the mesh for the Fermi surface is 3% below the converged one, so λ is probably about as much too low. The figure that is given for the states at the Fermi level is the converged one, and not the mesh's. The phonons' own mesh wasn't refined."]}, "run_times": {"this_property": ["r²SCAN single point (2 atoms, 6×6×6 k-mesh): 5 s on 4 vCPUs (AMD EPYC).", "r²SCAN relaxation, 2 runs (2 atoms): 6 s (16×16×16 k-mesh, 2 steps) and 9 s (12×12×12 k-mesh, 4 steps) on 4 vCPUs (AMD EPYC).", "r²SCAN DFPT electron–phonon coupling with its ground state, Boltzmann resistivity and Eliashberg equations (2 atoms, 12×12×12 k-mesh, 4×4×4 q-mesh, 28×28×28 fine k- and q-mesh): 12 min on 16 vCPUs (AMD EPYC).", "Together these used 3.3 vCPU-hours."]}}